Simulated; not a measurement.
{"formula": "Ag2ZnGeS4", "space_group": "I-4", "property": "dielectric response", "method": {"name": "r²SCAN perturbation theory, at 0 K", "program": "dft", "known_error": "In our tests against measurements, in r²SCAN, electronic permittivities over 5, in transition metals' compounds, were typically 16% too high (12 crystals), and static ones under 20 in those compounds were 13% off (10, mostly measured at room temperature)."}, "notes": ["In our tests on crystals that have gaps under 1.5 eV and no Pb or Bi, the electronic permittivity was up to 40% off.", "The indices and the reflectance, at normal incidence, hold well below the gap and above the vibrations, and the polarisability is by Clausius and Mossotti's relation. A single permittivity is a mean over directions, and the single index and the reflectance follow from the mean electronic permittivity. The principal indices are listed lowest first, and the birefringence is their spread.", "Tensors have x along a and y in the plane of a and b, and a Born tensor is that of the atom at its site's listed position, with a row for each direction of the field. An element's sites are numbered in the structure's order.", "The listed frequencies are harmonic, at Γ and transverse, with each degenerate set given once. Stability away from Γ wasn't calculated.", "The static permittivity is for a cell that keeps its shape, so it leaves out any part from a piezoelectric strain.", "The remaining notes are on the crystal's structure and ground state.", "r²SCAN puts Cu's and Ag's filled d levels too high, so such a compound's gap is typically 0.6 to 1.1 eV too narrow, and can close."], "values": {"static_permittivity": 9.2, "electronic_permittivity": 6.48, "ionic_permittivity": 2.73, "refractive_index": 2.55, "principal_refractive_indices": [2.508, 2.563, 2.563], "birefringence": 0.055, "reflectance_below_the_gap": 0.19, "electronic_polarisability_Å3_per_formula_unit": 26.5, "static_permittivity_tensor": [[9.23, 0, 0], [0, 9.23, 0], [0, 0, 9.14]], "electronic_permittivity_tensor": [[6.57, 0, 0], [0, 6.57, 0], [0, 0, 6.29]], "born_charges_e": [{"site": "Ag1", "mean": 1.03, "tensor": [[1.05, -0.11, 0], [0.11, 1.05, 0], [0, 0, 1.0]]}, {"site": "Ag2", "mean": 1.09, "tensor": [[1.23, 0.06, 0], [-0.06, 1.23, 0], [0, 0, 0.8]]}, {"site": "Zn", "mean": 2.14, "tensor": [[2.08, -0.25, 0], [0.25, 2.08, 0], [0, 0, 2.27]]}, {"site": "Ge", "mean": 3.02, "tensor": [[3.0, 0.04, 0], [-0.04, 3.0, 0], [0, 0, 3.05]]}, {"site": "S", "mean": -1.82, "tensor": [[-1.64, 0.31, 0.2], [0.18, -2.04, -0.73], [0.17, -0.68, -1.78]]}], "infrared_active_frequencies_cm-1": [31, 55, 63, 94, 148, 168, 216, 220, 287, 309, 369, 373], "permittivity_that_each_adds": [0.04, 0.0, 0.0, 0.09, 0.36, 0.34, 0.3, 0.19, 0.69, 0.03, 0.28, 0.41], "other_optical_frequencies_cm-1": [242, 274, 358], "highest_polar_longitudinal_frequency_cm-1": 396}, "structure": {"cell": {"a": 5.744, "c": 10.411}, "sites": [["Ag", "2a", 0, 0, 0], ["Ag", "2c", 0, 0.5, 0.25], ["Zn", "2b", 0, 0, 0.5], ["Ge", "2d", 0, 0.5, 0.75], ["S", "8g", 0.2101, 0.2598, 0.6275]], "relaxed_in": "r²SCAN", "starting_structure": "a calculated one from the Materials Project"}, "ground_state": {"method": "r²SCAN", "program": "dft", "energy_above_hull_meV_per_atom": 0, "magnetic_order": "none"}, "notes_on_the_results": {"notes": ["Of the 2.73 that the ions add to the mean permittivity, 0.69 comes from the vibration at 287 cm⁻¹ (kinetic energy 70% S and 20% Zn), 0.41 from that at 373 cm⁻¹ (73% S and 26% Ge) and 0.36 from that at 148 cm⁻¹ (32% Zn, 27% Ge, 21% S and 20% Ag). The polar vibrations' mean frequency, weighted by what each adds and taken over inverse squares, is 207 cm⁻¹. That leaves out those under 94 cm⁻¹, which together add only 0.04.", "The lowest optical vibration's kinetic energy is 80% Ag and 14% S, and the highest one's 73% S and 26% Ge."]}, "run_times": {"this_property": ["r²SCAN DFPT Γ-point phonons, permittivity and Born charges with their ground state (8 atoms, 128 k-points, 128-point k-mesh for the field's response in a reduced basis): 2.5 min on 16 vCPUs (AMD EPYC)."]}}